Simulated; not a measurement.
{"formula": "Mg2MnO3", "space_group": "Immm", "property": "orbital make-up of the electronic states", "method": {"name": "r²SCAN+U (U = 1.7 eV on Mn), with Löwdin's projections of the states", "program": "our DFT code", "known_error": "In our tests on eleven compounds of Cr to Ni, VASP's U, which acts on other orbitals than our DFT code's, gave the d states 1 to 9 points more of the valence edge, in one made the lowest empty state another band's, and moved the d states' centre up by up to 0.4 eV and the anion's p down by up to 0.6 in the five where those were compared, while another choice of orbitals often changes a share by 10 to 60% of itself."}, "notes": ["Our DFT code projects the states on free atoms' orbitals, made orthogonal by Löwdin's method, and our own script averages over energy, so counts and shares are approximate.", "A shell's centre is the mean energy of the middle 80% of its filled states, over all its element's atoms, and its marks are the means around their 10% and 90% points. Its count includes its share of the bonds, so a formally empty shell has one too.", "What a shell has below the lowest energy that is counted, as in the 2s bands of N, O and F, is left out, so its count can be short.", "Energies are from the valence-band top, and states are counted down to −12 eV. A shell may have gaps between its marks, so its centre is a mean and needn't be a level. Weight in a distant band can pull a mark far out, and the centre too.", "The U lowers the filled states of the shell that it acts on and raises the empty ones, so these figures depend on its size.", "The shares of the highest filled and the lowest empty state are means over any states that are degenerate with them. Those within 0.3 eV can differ, since a flatter band nearby can outweigh that state.", "The remaining notes are on the crystal's structure and ground state.", "In our tests on oxides of divalent Mn or Ni, the gap in r²SCAN with a U was mostly too narrow, by up to 1.8 eV.", "r²SCAN+U can choose the wrong magnetic order, or give one to a crystal that really has none."], "caution": "Some of these results are doubtful; see the notes after them.", "values": {"filled_shells": {"Mn 3d": {"electrons_per_atom": 5.2, "centre_eV": -2.6, "lower_mark_eV": -5.3, "upper_mark_eV": -0.3}, "O 2p": {"electrons_per_atom": 5.4, "centre_eV": -3.83, "lower_mark_eV": -5.7, "upper_mark_eV": -1.8}}, "shares_within_0.3_eV_of_the_valence_band_top_percent": {"Mn 3d": 53, "O 2p": 43, "the rest": 4}, "shares_within_0.3_eV_of_the_conduction_band_bottom_percent": {"O 2p": 4, "Mn 3d": 1, "the rest": 95}, "shares_of_the_highest_filled_state_percent": {"Mn 3d": 51, "O 2p": 46, "the rest": 3}, "shares_of_the_lowest_empty_state_percent": {"O 2p": 1, "Mn 3d": 1, "the rest": 98}}, "structure": {"cell": {"a": 3.022, "b": 4.298, "c": 9.141}, "sites": [["Mg", "4i", 0, 0, 0.3328], ["Mn", "2a", 0, 0, 0], ["O", "2d", 0.5, 0, 0.5], ["O", "4j", 0.5, 0, 0.1759]], "relaxed_in": "r²SCAN+U (U = 1.7 eV on Mn)", "starting_structure": "a calculated one from the Open Quantum Materials Database"}, "ground_state": {"method": "r²SCAN+U", "program": "our DFT code", "energy_above_hull_meV_per_atom": 22, "magnetic_order": "antiferromagnetic"}, "notes_on_the_results": {"notes": ["The rest of the states lies in shells that aren't named, such as most elements' outer s, or in no orbital, as between the atoms. At the conduction-band bottom it is so large that the named shells are a poor description. Most metals' empty p shells aren't projected on, so their neighbours' counts and shares take in part of that weight.", "The remaining notes are on the crystal's structure and ground state.", "Another structure of this formula, one from OQMD in space group P-3m1, lies 6 meV per atom below the crystal."]}, "run_times": {"this_property": ["Our DFT code, r²SCAN+U single point with density of states (12 atoms, 180 k-points, 1,859-point k-mesh for the density of states, spin-polarised): 24 s on 16 vCPUs (AMD EPYC)."]}}